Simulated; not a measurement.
{"material": "amorphous SiO₂/largely crystalline HfO₂ with an oxide layer of 75% Sn and 25% Mg", "family": "dipole layers between amorphous silica and largely crystalline hafnia", "design": {"dopant": "Sn", "codopant": "Mg", "share": 25}, "added_cations_1e14_per_cm2": {"Mg": 1.81, "Sn": 5.44}, "method": "Learned potentials made this structure. NEP89 quenched the two films, and PET-MAD relaxed them, and then, with every mass set to 25 u, melted the middle of the stack at 5000 K, held it at 3200 K for 4.5 ps, cooled it to 1400 K in 9 ps and then to 100 K, and relaxed it. r²SCAN at 500 eV (PAW, Γ point, dipole correction) then relaxed it for up to 12 steps, towards 0.12 eV/Å. Atoms tagged 0 stayed where the potentials put them, and those tagged 2 moved as one body. The undoped stacks' and crystalline oxides' values were calculated beforehand in the DFT code, with the same PAW files. A threshold shift is the vacuum step of a blank, which is the same stack with a layer of HfO₂, less this stack's.", "check_against_measurements": "This method missed its check: for six elements, differences between mean shifts were 0.32 V off, where 0.25 was allowed and predicting no change gives 0.44. That supports a large change's direction, and not its size. The other quantities are unchecked. No measured shift was compared for Sn.", "limits": "There is no silicon channel, gate metal or fixed charge, and the layer was put at the interface by hand. The potentials have no explicit long-range electrostatics. PET-MAD's energies favour large dipoles more than r²SCAN's do, so it probably exaggerates differences between layers. The slab's free faces can set its gap. The melt's height is fixed by an assumed volume for each oxide, which the added thickness mostly repeats.", "note": "This is one small glass. Its step scatters from glass to glass by 0.6 to 1.2 V, depending on the layer, so only the mean of many is a prediction. A state's shares are as the DFT code divides it among the atoms, and another division would give other shares.", "zero_of_the_shifts": "The blank only adds HfO₂ to HfO₂, which should shift nothing, yet its vacuum step lies 0.26 ± 0.05 V from that of the stack with no layer, for an unknown cause. So the zero of these shifts is unsure by about that much, and those from the blank were mostly more negative than the measured ones. This layer's mean shift is negative from the blank and positive from the stack with no layer, so the calculation doesn't show which way it moves a threshold.", "threshold_shift_of_all_cells_V": {"mean": -0.098, "standard_error": 0.077, "cells": 116, "mean_from_the_stack_with_no_layer": 0.179}, "r2SCAN": {"vacuum_step_hafnia_less_silica_eV": -1.413, "slab_gap_eV": 3.269, "highest_filled_state_shares": {"O": 0.95, "Si": 0.01, "Hf": 0.01, "Sn": 0.02, "Mg": 0.01}, "lowest_empty_state_shares": {"O": 0.57, "Si": 0.04, "Hf": 0.06, "Sn": 0.31, "Mg": 0.02}, "threshold_shift_V": -0.427, "largest_force_left_eV_per_angstrom": 0.055, "dopants": {"Mg": {"effective_coordination_number": 4.0, "oxygen_bond_angstrom": 2.028, "share_of_its_oxygens_on_Si": 0.5, "share_of_its_oxygens_on_Hf": 0.38}, "Sn": {"effective_coordination_number": 5.42, "oxygen_bond_angstrom": 2.058, "share_of_its_oxygens_on_Si": 0.22, "share_of_its_oxygens_on_Hf": 0.67}}, "Si_O_Si_bridges": 43, "oxygens_on_one_Si": 9, "O_O_bonds": 0}, "structure_from_the_learned_potentials": {"cell_angstrom": [10.5, 10.5, 29.0], "elements": "O Si O Si O O Si Si O Si O Si O O O O Si O O O O Si Si O O O Si O O O O O Si O O O O Si O O O O Si O O Si Si Si O O O Si O O Si O O O O O O Si Si O O O O O Si Si Si Si O Hf O O Hf O O O Hf Hf O O O Hf O Hf O Hf O O Hf O O O O Hf O O O O O Hf Hf O O Hf Hf O O Hf Hf O Hf O O Hf O O O O O O O O Hf O Hf O Hf O O O O O O Hf O O O Hf Hf Hf Sn O Sn O O Sn Mg O Mg O O O O O O O Sn Sn Sn O O O", "tags": "0011100001111100010101111001100101010111011010111111001101100000000000111122222221121211112122221211111121212222222221211112222111221212111121111111111111111111111111", "positions_angstrom": [[10.264, 2.8, 5.626], [2.263, 7.018, 7.171], [2.293, 4.36, 12.855], [6.768, 10.394, 12.722], [3.662, 6.918, 11.045], [3.798, 2.827, 8.416], [10.419, 5.594, 7.666], [8.931, 3.667, 6.135], [3.517, 6.931, 6.168], [3.768, 3.633, 12.735], [6.119, 2.753, 9.71], [4.484, 2.52, 9.866], [7.728, 3.77, 11.498], [5.407, 8.896, 10.545], [2.628, 7.058, 8.751], [5.298, 7.05, 7.991], [6.586, 6.3, 8.584], [7.725, 9.168, 12.554], [7.691, 7.498, 8.649], [8.787, 6.264, 10.722], [1.378, 5.684, 6.987], [8.925, 1.235, 14.13], [5.216, 7.319, 11.061], [8.846, 2.203, 9.867], [8.949, 2.268, 15.347], [4.754, 1.205, 6.474], [3.985, 2.627, 6.811], [5.269, 10.202, 13.315], [9.853, 5.418, 17.811], [5.816, 10.239, 8.445], [1.142, 0.468, 6.256], [7.694, 5.749, 13.147], [9.658, 3.0, 8.696], [5.531, 7.452, 12.616], [2.437, 2.69, 6.263], [0.545, 0.281, 11.13], [10.167, 6.987, 8.443], [8.564, 5.147, 11.946], [3.902, 3.351, 11.092], [7.262, 1.07, 13.777], [7.506, 3.908, 5.349], [1.451, 8.306, 10.737], [5.547, 10.387, 10.03], [3.308, 9.922, 7.566], [1.252, 1.52, 13.454], [5.055, 7.336, 6.404], [0.525, 9.509, 10.145], [9.042, 7.398, 9.567], [6.078, 6.212, 10.172], [6.77, 0.749, 11.102], [9.516, 8.856, 10.076], [1.061, 4.446, 11.797], [1.452, 8.335, 6.663], [1.031, 9.946, 8.663], [2.248, 6.956, 10.316], [4.322, 0.918, 10.21], [5.306, 8.948, 6.181], [1.434, 5.61, 10.71], [9.574, 10.3, 14.43], [5.923, 6.235, 5.539], [10.247, 4.506, 8.848], [1.723, 9.815, 7.241], [6.281, 4.722, 6.11], [6.855, 5.044, 7.599], [4.933, 3.802, 6.182], [8.547, 2.899, 7.518], [9.44, 5.187, 6.445], [0.447, 2.175, 8.111], [0.943, 2.064, 6.542], [4.836, 10.209, 7.139], [0.43, 1.599, 12.088], [7.43, 2.454, 10.616], [8.646, 7.924, 16.9], [2.401, 1.252, 15.068], [0.934, 6.378, 23.588], [0.929, 8.82, 23.649], [9.683, 2.432, 23.227], [2.68, 6.427, 21.629], [4.429, 6.377, 23.586], [2.681, 1.18, 21.645], [2.68, 7.673, 23.218], [0.776, 3.751, 17.568], [8.024, 5.145, 20.025], [9.68, 9.152, 21.836], [2.482, 9.614, 13.961], [6.182, 2.432, 23.227], [5.982, 7.802, 18.437], [2.635, 6.143, 16.123], [6.188, 10.258, 17.967], [4.504, 9.048, 17.757], [6.177, 6.431, 21.628], [3.084, 7.01, 14.476], [0.933, 5.014, 22.111], [2.68, 3.898, 21.83], [7.931, 8.82, 23.651], [0.931, 3.576, 23.646], [7.923, 0.349, 19.902], [9.68, 7.676, 23.22], [4.414, 5.515, 19.997], [1.157, 2.338, 19.105], [4.154, 1.736, 16.149], [9.388, 2.752, 18.075], [6.598, 2.369, 17.895], [7.84, 8.995, 18.258], [4.431, 10.266, 22.127], [1.538, 2.582, 16.245], [9.683, 6.428, 21.632], [2.554, 6.173, 19.429], [7.932, 10.268, 22.13], [6.182, 3.902, 21.832], [7.932, 1.134, 23.604], [2.681, 2.429, 23.227], [0.931, 10.266, 22.128], [9.684, 3.898, 21.828], [7.934, 5.014, 22.109], [0.934, 1.132, 23.604], [4.429, 8.818, 23.648], [9.831, 1.218, 19.429], [4.432, 1.132, 23.603], [4.252, 2.358, 19.008], [8.237, 7.71, 19.675], [6.131, 7.234, 14.988], [4.484, 10.44, 20.021], [6.182, 9.156, 21.84], [7.934, 3.577, 23.642], [6.181, 1.184, 21.645], [6.18, 7.674, 23.218], [0.935, 7.784, 16.372], [4.762, 3.41, 17.201], [0.877, 5.174, 15.859], [4.43, 5.014, 22.111], [2.68, 9.152, 21.836], [3.237, 7.335, 17.843], [9.682, 1.178, 21.646], [9.665, 10.164, 18.13], [7.929, 6.379, 23.582], [1.238, 10.35, 16.139], [2.722, 1.127, 19.553], [2.759, 10.092, 18.221], [0.866, 7.582, 19.178], [4.43, 3.575, 23.643], [6.306, 6.073, 19.388], [0.962, 9.217, 17.874], [6.043, 1.158, 19.403], [7.941, 3.348, 16.714], [4.246, 4.938, 15.897], [0.647, 9.047, 14.637], [8.118, 5.132, 15.755], [10.09, 4.803, 12.411], [6.077, 5.276, 14.659], [5.431, 1.676, 14.601], [2.57, 4.735, 17.972], [7.723, 7.645, 13.68], [6.227, 3.353, 15.508], [0.872, 5.122, 20.016], [5.03, 4.554, 13.121], [9.773, 7.53, 14.3], [6.121, 4.833, 17.9], [3.82, 2.273, 13.616], [0.845, 2.923, 11.195], [9.712, 6.431, 16.018], [9.709, 6.341, 19.575], [4.406, 8.429, 14.082], [9.379, 1.743, 12.623], [4.475, 9.264, 15.899], [0.912, 10.471, 19.99]]}, "structure_after_r2SCAN": {"cell_angstrom": [10.5, 10.5, 29.0], "elements": "O Si O Si O O Si Si O Si O Si O O O O Si O O O O Si Si O O O Si O O O O O Si O O O O Si O O O O Si O O Si Si Si O O O Si O O Si O O O O O O Si Si O O O O O Si Si Si Si O Hf O O Hf O O O Hf Hf O O O Hf O Hf O Hf O O Hf O O O O Hf O O O O O Hf Hf O O Hf Hf O O Hf Hf O Hf O O Hf O O O O O O O O Hf O Hf O Hf O O O O O O Hf O O O Hf Hf Hf Sn O Sn O O Sn Mg O Mg O O O O O O O Sn Sn Sn O O O", "tags": "0011100001111100010101111001100101010111011010111111001101100000000000111122222221121211112122221211111121212222222221211112222111221212111121111111111111111111111111", "positions_angstrom": [[10.264, 2.8, 5.626], [2.263, 7.018, 7.171], [2.426, 4.364, 12.82], [7.027, 10.403, 12.642], [3.716, 6.984, 11.039], [3.798, 2.827, 8.416], [10.419, 5.594, 7.666], [8.931, 3.667, 6.135], [3.517, 6.931, 6.168], [3.937, 3.726, 12.644], [6.181, 2.759, 9.66], [4.546, 2.538, 9.832], [7.787, 3.756, 11.5], [5.482, 8.901, 10.526], [2.628, 7.058, 8.751], [5.298, 7.05, 7.991], [6.586, 6.3, 8.584], [7.953, 9.176, 12.486], [7.691, 7.498, 8.649], [8.843, 6.231, 10.662], [1.378, 5.684, 6.987], [9.204, 1.214, 14.102], [5.283, 7.32, 11.031], [8.896, 2.198, 9.873], [9.228, 2.185, 15.355], [4.754, 1.205, 6.474], [3.985, 2.627, 6.811], [5.508, 10.272, 13.159], [10.362, 5.439, 17.573], [5.816, 10.239, 8.445], [1.142, 0.468, 6.256], [7.882, 5.83, 13.075], [9.658, 3.0, 8.696], [5.7, 7.441, 12.548], [2.437, 2.69, 6.263], [0.629, 0.258, 11.111], [10.167, 6.987, 8.443], [8.684, 5.126, 11.884], [3.998, 3.44, 11.013], [7.549, 1.06, 13.708], [7.506, 3.908, 5.349], [1.456, 8.282, 10.741], [5.596, 10.396, 10.033], [3.308, 9.922, 7.566], [1.588, 1.45, 13.329], [5.055, 7.336, 6.404], [0.545, 9.487, 10.136], [9.05, 7.406, 9.55], [6.094, 6.178, 10.154], [6.897, 0.774, 11.052], [9.53, 8.86, 10.063], [1.196, 4.422, 11.752], [1.452, 8.335, 6.663], [1.031, 9.946, 8.663], [2.299, 6.965, 10.318], [4.398, 0.951, 10.243], [5.306, 8.948, 6.181], [1.536, 5.589, 10.673], [9.868, 10.266, 14.338], [5.923, 6.235, 5.539], [10.247, 4.506, 8.848], [1.723, 9.815, 7.241], [6.281, 4.722, 6.11], [6.855, 5.044, 7.599], [4.933, 3.802, 6.182], [8.547, 2.899, 7.518], [9.44, 5.187, 6.445], [0.447, 2.175, 8.111], [0.943, 2.064, 6.542], [4.836, 10.209, 7.139], [0.66, 1.589, 12.041], [7.474, 2.46, 10.584], [9.042, 7.916, 16.492], [2.806, 1.276, 14.901], [1.524, 6.344, 23.304], [1.518, 8.786, 23.365], [10.273, 2.398, 22.942], [3.269, 6.393, 21.345], [5.019, 6.343, 23.302], [3.27, 1.146, 21.361], [3.269, 7.639, 22.934], [1.228, 3.758, 17.384], [8.612, 5.124, 19.766], [10.27, 9.118, 21.552], [2.839, 9.608, 13.732], [6.772, 2.398, 22.943], [6.5, 7.823, 18.2], [3.055, 6.206, 15.947], [6.75, 10.274, 17.642], [5.03, 9.101, 17.569], [6.767, 6.397, 21.344], [3.448, 7.043, 14.305], [1.522, 4.981, 21.827], [3.27, 3.864, 21.546], [8.521, 8.786, 23.367], [1.521, 3.543, 23.362], [8.471, 0.326, 19.636], [10.27, 7.642, 22.935], [5.025, 5.487, 19.683], [1.687, 2.311, 18.85], [4.556, 1.898, 16.027], [9.858, 2.788, 17.936], [7.041, 2.395, 17.65], [8.364, 8.978, 17.912], [5.02, 10.233, 21.843], [1.875, 2.562, 16.026], [10.273, 6.394, 21.348], [3.138, 6.136, 19.18], [8.522, 10.234, 21.845], [6.772, 3.869, 21.548], [8.522, 1.101, 23.32], [3.271, 2.396, 22.943], [1.52, 10.233, 21.844], [10.274, 3.864, 21.544], [8.524, 4.98, 21.824], [1.524, 1.099, 23.32], [5.018, 8.784, 23.363], [10.36, 1.186, 19.155], [5.022, 1.098, 23.319], [4.806, 2.397, 18.874], [8.765, 7.654, 19.32], [6.468, 7.342, 14.894], [5.061, 10.384, 19.707], [6.772, 9.122, 21.556], [8.524, 3.543, 23.358], [6.771, 1.15, 21.361], [6.77, 7.64, 22.934], [1.37, 7.788, 16.18], [5.22, 3.5, 17.057], [1.382, 5.157, 15.652], [5.02, 4.98, 21.826], [3.269, 9.119, 21.552], [3.722, 7.395, 17.654], [10.271, 1.145, 21.362], [10.201, 10.086, 17.901], [8.519, 6.346, 23.298], [1.671, 10.338, 15.948], [3.274, 1.161, 19.286], [3.296, 10.167, 17.948], [1.418, 7.556, 18.973], [5.02, 3.541, 23.359], [6.928, 6.112, 19.126], [1.533, 9.215, 17.693], [6.607, 1.143, 19.125], [8.35, 3.517, 16.579], [4.718, 5.073, 15.796], [1.025, 9.091, 14.448], [8.721, 5.129, 15.47], [10.204, 4.75, 12.328], [6.322, 5.409, 14.445], [5.811, 1.862, 14.461], [3.109, 4.684, 17.747], [8.169, 7.735, 13.725], [6.635, 3.509, 15.291], [1.442, 5.083, 19.736], [5.17, 4.69, 12.984], [10.268, 7.529, 14.03], [6.842, 4.858, 17.611], [4.124, 2.357, 13.5], [1.042, 2.905, 11.132], [10.227, 6.412, 15.748], [10.283, 6.338, 19.32], [4.71, 8.52, 13.949], [9.661, 1.811, 12.646], [4.798, 9.413, 15.727], [1.479, 10.44, 19.717]]}, "run_times": ["melt and quench of 2 cells with the learned potential PET-MAD, 64 runs (166 atoms): 2,126 to 6,181 s each on 4 vCPUs (AMD EPYC, Intel Xeon).", "r²SCAN relaxation, 127 runs (166 atoms): 137 to 1,280 s each on 16 vCPUs (AMD EPYC, Intel Xeon).", "HSE06 single point, 4 runs (166 atoms): 487 to 764 s each on 16 vCPUs (AMD EPYC, Intel Xeon)."]}